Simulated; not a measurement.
{"formula": "Ni6MnO8", "space_group": "Fm-3m", "property": "lattice thermal conductivity", "of": {"temperature_K": 300}, "method": {"name": "the phonons' Boltzmann equation with three-phonon, four-phonon and isotope scattering but none by spins, and wave-like tunnelling between branches, on forces from r²SCAN+U", "program": "The DFT code, phono3py 4.13 and FourPhonon 1.3, with our own scripts for the force constants", "known_error": "In our test of r²SCAN near 300 K on 44 crystals that are bonded in three dimensions, it lay typically 13% above single crystals' measured values and 50% above polycrystals', and one in ten was off by a factor of 2. None of those was a metal or a magnet, or held hydrogen."}, "notes": ["The crystal is taken as perfectly ordered, and any mixing of its elements on one kind of site, as in a solid solution, would usually lower the conductivity, and greatly if their masses differ widely.", "The conductivity is a mean over directions, for the perfect lattice as it is at 0 K, whether or not that survives to this temperature.", "The force constants were fitted to the forces in 42 randomly displaced supercells, with Born charges found by perturbation theory with PBEsol+U, on the crystal as relaxed in that, with a U of 3.9 eV on Mn and 6.2 eV on Ni.", "The strongest bonds set the cubic forces' share, which says little of a loosely held atom.", "The carriers' medians are weighted by the heat that each mode carries, and that of the free path needn't be the product of the other two. These medians follow whichever modes still carry the heat, so more scattering can raise them.", "Branches are counted from the lowest at each wavevector.", "The phonons' mesh has 729 wavevectors, and a listed mode's share of the heat is that of all its equivalent wavevectors together. The modes nearest Γ also stand for the longer waves that the mesh misses, so their shares, and those of the lowest frequencies, depend on the mesh.", "Tunnelling between branches is in the conductivity, and is left out of the shares of the heat and of the medians.", "The grains' walls are taken to scatter every phonon.", "An element's sites are numbered in the order in which the structure lists them.", "The heat capacity and the diffusivity too are the vibrations' alone.", "Wavevectors q are in the reciprocal axes of the conventional cell.", "The remaining notes are on the crystal's structure and ground state.", "In our tests on oxides, the gap in r²SCAN with a U missed measured ones by 0.5 eV on average, and was about as often too wide as too narrow.", "r²SCAN+U can choose the wrong magnetic order, or give one to a crystal that really has none."], "caution": "The crystal's structure or ground state is in some doubt; see the notes after the results.", "values": {"conductivity_W_per_m_K": 17, "isotopically_pure_conductivity_W_per_m_K": 17, "conductivity_in_100_nm_grains_W_per_m_K": 7.7, "frequency_below_which_heat_is_carried_in_100_nm_grains_cm-1": {"50%": 105, "90%": 260}, "percent_of_heat_by_the_lowest_three_branches_in_100_nm_grains": 72, "lattice_thermal_diffusivity_mm2_per_s": 5.0, "isochoric_heat_capacity_MJ_per_m3_K": 3.35, "heat_carriers": {"median_free_path_nm": 120, "median_speed_km_per_s": 3.7, "median_lifetime_ps": 30, "percent_of_heat_capacity_that_carries_half_the_heat": 0.36}, "frequency_below_which_heat_is_carried_cm-1": {"50%": 65, "90%": 179}, "percent_of_heat_by_frequency_cm-1": {"0 to 50": 31, "50 to 100": 37, "100 to 150": 20, "150 to 200": 5, "200 to 250": 3, "250 to 300": 2, "over 300": 3}, "percent_of_heat_by_branch": {"1": 41, "2": 23, "3": 24, "4": 1, "5": 1, "6": 2, "7 to 45": 9}, "modes_that_carry_the_most_heat": [{"branch": 3, "at": "q = (1/9, 1/9, 1/9)", "equivalent_wavevectors": 8, "frequency_cm-1": 53, "speed_km_per_s": 6.8, "lifetime_ps": 75, "percent_of_heat": 12.4}, {"branch": 2, "at": "q = (2/9, 0, 0)", "equivalent_wavevectors": 6, "frequency_cm-1": 33, "speed_km_per_s": 3.7, "lifetime_ps": 270, "percent_of_heat": 9.3}, {"branch": 1, "at": "q = (2/9, 0, 0)", "equivalent_wavevectors": 6, "frequency_cm-1": 33, "speed_km_per_s": 3.7, "lifetime_ps": 270, "percent_of_heat": 9.3}, {"branch": 1, "at": "q = (2/9, 2/9, 0)", "equivalent_wavevectors": 12, "frequency_cm-1": 47, "speed_km_per_s": 3.8, "lifetime_ps": 150, "percent_of_heat": 8.9}, {"branch": 1, "at": "q = (4/9, 2/9, 0)", "equivalent_wavevectors": 24, "frequency_cm-1": 74, "speed_km_per_s": 3.6, "lifetime_ps": 49, "percent_of_heat": 4.2}, {"branch": 3, "at": "q = (1/3, 1/9, 1/9)", "equivalent_wavevectors": 24, "frequency_cm-1": 102, "speed_km_per_s": 6.5, "lifetime_ps": 7.8, "percent_of_heat": 2.5}, {"branch": 1, "at": "q = (1/3, 1/9, 1/9)", "equivalent_wavevectors": 24, "frequency_cm-1": 56, "speed_km_per_s": 3.7, "lifetime_ps": 22, "percent_of_heat": 2.2}, {"branch": 3, "at": "q = (2/9, 2/9, 0)", "equivalent_wavevectors": 12, "frequency_cm-1": 87, "speed_km_per_s": 6.6, "lifetime_ps": 13, "percent_of_heat": 2.2}], "heat_capacity_weighted_anharmonic_linewidth_percent_of_frequency": 1.6, "cubic_forces_at_classical_thermal_displacements_percent_of_harmonic": 15, "four_phonon_percent_of_heat_carrying_phonons_scattering": 5, "tunnelling_percent_of_conductivity": 3}, "structure": {"cell": {"a": 8.333}, "sites": [["Ni", "24d", 0, 0.25, 0.25], ["Mn", "4a", 0, 0, 0], ["O", "8c", 0.25, 0.25, 0.25], ["O", "24e", 0.2287, 0, 0]], "relaxed_in": "r²SCAN+U (U = 2.4 eV on Ni and 1.7 eV on Mn)", "starting_structure": "a measured one from the Crystallography Open Database"}, "ground_state": {"method": "r²SCAN+U", "program": "dft", "energy_above_hull_meV_per_atom": 1, "magnetic_order": "ferrimagnetic", "kind_of_order_is_decided_in_this_method": false}, "notes_on_the_results": {"notes": ["The forces are those of the ferrimagnetic state that was calculated, at 0 K. Its spins then have less symmetry than the crystal, so the fit averages the force constants over their domains, and misses the harmonic forces by 2.6%. Heat that the spins carry is left out, and so is their scattering of phonons. That scattering would lower the lattice's part, above all where the spins are disordered. In our test at 300 K, MnF₂, MnO and MnTe, and NiO and Fe₂O₃ with a U, came out at 0.7 to 1.4 times their measured conductivities, but Cr₂O₃ at 3.4 times.", "The conductivity would be 6% higher without four-phonon scattering, and unchanged in the relaxation-time approximation.", "Our own correction for the longest sound waves, which phono3py's mesh samples poorly, gives 16% of the conductivity.", "Tunnelling isn't calculated again for the mean values without four-phonon scattering, with one isotope of each element and in grains, but is held at 0.49 W/(m K).", "By the fitted force constants, the lowest optical mode at Γ is 155 cm⁻¹, with 95% of its kinetic energy on Ni; and the lowest mode of the waves that double the cell, at L, is 117 cm⁻¹, moving the atoms mostly across the wavevector, with 64% of its kinetic energy on Ni, 21% on O (17% on O2) and 14% on Mn.", "A separate calculation of its harmonic spectrum, by frozen waves, found no imaginary mode at its own wavevectors.", "The remaining notes are on the crystal's structure and ground state.", "The magnetic order is undecided, since most of the net moment is that of Mn spins, alone or in chains or layers, on which the other spins' couplings largely cancel, and no order was obtained that differs only in that these alternate.", "In its magnetic order, a distortion strains the crystal by up to 0.3%, which is averaged out in the structure that is given."]}, "run_times": {"this_property": ["Drawing of randomly displaced supercells: 1 s on 4 vCPUs (AMD EPYC).", "r²SCAN+U single point, 35 runs (spin-polarised): from 15 s (60 atoms, 6 k-points) to 2.0 min (60 atoms, 12 k-points) on 16 vCPUs, summing to 25 min.", "r²SCAN+U single point, 9 runs (spin-polarised): from 38 s (45 atoms, 9 k-points) to 3.1 min (75 atoms, 6 k-points) on 4 vCPUs, summing to 13 min.", "r²SCAN+U single point, 2 runs (9 k-points, spin-polarised): 4 s (60 atoms) and 4 s (75 atoms) on one H100 GPU.", "PBEsol+U single point, 2 runs (15 atoms, spin-polarised): 8 s (4×4×4 k-mesh) and 14 s (7×7×7 k-mesh) on 4 vCPUs (AMD EPYC).", "PBEsol+U relaxation (15 atoms, 4×4×4 k-mesh, spin-polarised, 4 steps): 11 s on 4 vCPUs (AMD EPYC).", "PBEsol+U single point with band energies, 2 runs (15 atoms, 7×7×7 k-mesh, spin-polarised): 13 s (bands at 61 k-points) and 18 s (bands at 63 k-points) on 16 vCPUs (AMD EPYC).", "PBEsol+U single point with band energies, 2 runs (15 atoms, 7×7×7 k-mesh, spin-polarised): 19 s (bands at 15 k-points) and 22 s (bands at 26 k-points) on 4 vCPUs (AMD EPYC).", "PBEsol+U DFPT permittivity and Born charges with their ground state (15 atoms, 5×5×5 k-mesh, 6×6×6 k-mesh for the field's response in a reduced basis, spin-polarised): 1.9 min on 16 vCPUs (Intel Xeon).", "phono3py and FourPhonon, phonon Boltzmann transport with three-phonon scattering and randomly sampled four-phonon processes, after a fit of force constants to given forces (15 atoms, 729 three-phonon q-points): 1.9 min on 16 vCPUs (AMD EPYC).", "Together these used 8.8 vCPU-hours and 8 s of an H100."]}}